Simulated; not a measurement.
{"formula": "MnTeO4", "space_group": "P2/c", "property": "relaxed structure and formation energy", "method": {"name": "r²SCAN+U (U = 1.7 eV on Mn)", "program": "our DFT code", "known_error": "On oxides and halides with a U in our tests, it missed measured formation enthalpies by 0.03 eV per atom and volumes by 1% on average. Its competing phases and elements may have used one too. Put on one zero, their energies agreed within 0.13 meV per atom in nine of ten, but about one magnetic run in fifty ended in another state."}, "notes": ["A learned potential took the relaxation's first steps, and DFT finished it. No distortion of lower symmetry was looked for, except any that an order of spins or orbitals brings, so the crystal may be unstable against one.", "The values with spin–orbit coupling rest on a further run, with no atom moved and the spins started along c. All the others leave it out. In our tests on six compounds, our DFT code and VASP differed by 0.01 eV per atom on average in the coupling's effect on the formation energy.", "The hull is built from a list of measured and predicted phases of these elements, in the same method. Most of those were relaxed by a learned potential and then loosely by DFT, which in a few left the potential's cell as it was.", "The energies of the metals with a U, and of O₂, F₂ and Cl₂, each have a shift that is fitted to measured formation enthalpies.", "A label such as O1 counts that element's sites, in the structure's order.", "The formation energy is relative to Mn's fitted energy, trigonal Te and O₂'s fitted energy.", "In our tests on oxides of divalent Mn or Ni, the gap in r²SCAN with a U was mostly too narrow, by up to 1.8 eV.", "r²SCAN+U can choose the wrong magnetic order, or give one to a crystal that really has none."], "values": {"formation_energy_eV_per_atom": -1.513, "energy_above_hull_meV_per_atom": 24, "band_gap_eV": 0.48, "gap_is_direct": false, "least_direct_gap_eV": 1.01, "density_g_per_cm3": 5.77, "volume_Å3_per_atom": 11.82, "magnetic_order": "antiferromagnetic", "kind_of_order_is_decided_in_this_method": true, "net_moment_μB_per_formula_unit": 0.0, "formation_energy_with_spin_orbit_eV_per_atom": -1.502, "band_gap_with_spin_orbit_eV": 0.49, "dimensions_of_bonding": 3, "is_polar": false, "nearest_neighbours_Å": {"Te–O": 1.85, "Mn–O": 2.1}, "neighbours": {"Mn": "6 O (2 at 2.10, 2 at 2.19 and 2 at 2.22 Å) [MnO₆ octahedron, angles 83 to 104°]", "Te": "6 O (2 at 1.85, 2 at 1.98 and 2 at 2.03 Å) [TeO₆ octahedron, angles 76 to 99°]", "O1": "1 Te at 1.85 Å and 2 Mn at 2.10 and 2.19 Å", "O2": "2 Te at 1.98 and 2.03 Å and 1 Mn at 2.22 Å"}, "shortest_distances_of_other_pairs_Å": {"Mn–Mn": 3.13}, "lowest_mixture_of_other_formulas": [{"formula": "Mn2TeO6", "space_group": "P312", "share_of_atoms": 0.75, "formation_energy_eV_per_atom": -1.665, "structure_is_from": "our own calculations"}, {"formula": "TeO2", "space_group": "P4_32_12", "share_of_atoms": 0.25, "formation_energy_eV_per_atom": -1.155, "structure_is_from": "the Materials Project"}], "energy_above_that_mixture_meV_per_atom": 24}, "structure": {"cell": {"a": 4.849, "b": 5.718, "c": 5.123, "beta": 93.62}, "sites": [["Mn", "2e", 0, 0.1578, 0.25], ["Te", "2f", 0.5, 0.6615, 0.25], ["O", "4g", 0.2449, 0.1283, 0.602], ["O", "4g", 0.2881, 0.3974, 0.0619]], "relaxed_in": "r²SCAN+U (U = 1.7 eV on Mn)", "before_relaxation": {"source": "a calculated one from the Open Quantum Materials Database", "space_group": "P2/c", "cell": {"a": 4.806, "b": 5.738, "c": 5.098, "beta": 92.68}, "sites": [["Mn", "2e", 0, 0.1614, 0.25], ["Te", "2f", 0.5, 0.6651, 0.25], ["O", "4g", 0.2451, 0.1231, 0.5988], ["O", "4g", 0.2822, 0.4003, 0.064]]}}, "notes_on_the_results": {"notes": ["Through its 6 O, Mn shares edges with 2 Mn, and corners with 8 Te. Through its 6 O, Te shares edges with 2 Te, and corners with 8 Mn.", "Another structure of this formula, one built by analogy with a form of CoTeO₄, in space group P2_1/c, lies 2 meV per atom above the crystal, which counts as a tie, and has nearly the same volume.", "Occupations of the d shells' natural orbitals, out of 1 for each spin, with U = 1.7 eV on Mn: Mn, majority 1.00, 0.99 × 2, 0.98, 0.97 and minority 0.10, 0.08, 0.03, 0.02 × 2.", "The band gap is indirect, from the zone-boundary point k = (0.5, 0.5, 0) to Γ. The least direct gap lies at Γ. Here k is in the reciprocal axes of the conventional cell."]}, "run_times": {"relaxation_and_ground_state": ["The learned potential PET-OMat, first guess at the structure, which DFT may not use (12 atoms): 8 s on 4 vCPUs (Intel Xeon).", "Our DFT code, r²SCAN+U single point, 10 runs (12 atoms, spin-polarised): from 8 s (60 k-points) to 24 s (150 k-points, light settings) on 4 vCPUs (AMD EPYC), summing to 2.9 min.", "Our DFT code, r²SCAN+U single point, 14 runs (spin-polarised): from 9 s (24 atoms, 75 k-points, light settings) to 19 s (48 atoms, 36 k-points, light settings) on 16 vCPUs (AMD EPYC), summing to 3.0 min.", "Our DFT code, r²SCAN+U search for the lowest filling of the orbitals (12 atoms, 3×3×3 k-mesh, spin-polarised, light settings): 26 s on 4 vCPUs (AMD EPYC).", "Our DFT code, r²SCAN+U relaxation, 2 runs (12 atoms, 150 k-points, spin-polarised): 17 s (6 steps) and 20 s (5 steps) on 16 vCPUs (AMD EPYC).", "Our DFT code, r²SCAN+U single point with band energies, 2 runs (12 atoms, 300 k-points, spin-polarised): 24 s (bands at 20 k-points) and 32 s (bands at 260 k-points) on 16 vCPUs (AMD EPYC).", "Our DFT code, r²SCAN+U single point with band energies (12 atoms, 90 k-points, bands at 14 k-points, spin-polarised): 28 s on 4 vCPUs (AMD EPYC).", "Our DFT code, r²SCAN+U+SOC single point with band energies (12 atoms, 90 k-points, bands at 14 k-points): 66 s on 16 vCPUs (AMD EPYC).", "Together these used 1.8 vCPU-hours."]}}